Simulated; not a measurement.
{"formula": "SrFe2P2", "space_group": "I4/mmm", "property": "phonon-limited electrical resistivity", "method": {"name": "An attempt at harmonic phonons and their coupling to each spin's electrons by linear response in PBEsol, without spin–orbit coupling", "program": "dft", "known_error": "It leaves out magnons and disorder of the spins, and in our tests it gave 0.24 to 0.79 times the measured resistivities of seven magnets that are ordered at 300 K, and Fe's current a polarisation of 21%, against 77% measured in a film (arXiv:2412.20531)."}, "notes": ["It's in PBEsol since we don't run r²SCAN's linear response on magnets.", "The remaining notes are on the crystal's structure and ground state.", "In square sheets of Fe in tetrahedra, r²SCAN gives moments that are too large, and often a gap. Real crystals with such sheets are mostly metals, with smaller moments or, as in FeSe and LiFeAs, no magnetic order.", "r²SCAN can give a metal moments that are too large, or that the real one lacks, and can choose the wrong order."], "caution": "The crystal's structure or ground state is in some doubt; see the notes after the results.", "structure": {"cell": {"a": 3.847, "c": 11.981}, "sites": [["Sr", "2a", 0, 0, 0], ["Fe", "4d", 0, 0.5, 0.25], ["P", "4e", 0, 0, 0.3536]], "relaxed_in": "r²SCAN", "starting_structure": "a calculated one from the Materials Project"}, "values": {"resistivity_300K_microohm_cm": null}, "ground_state": {"method": "r²SCAN", "program": "dft", "energy_above_hull_meV_per_atom": 0, "magnetic_order": "antiferromagnetic"}, "notes_on_the_results": {"notes": ["No value is given. PBEsol loses its moments, so the response would be of another state than the ground state's. Either state may be the real one.", "The remaining notes are on the crystal's structure and ground state.", "In its magnetic order, a distortion strains the crystal by up to 1.6%, which is averaged out in the structure that is given."]}, "run_times": {"this_property": ["PBEsol single point, 2 runs (10 atoms): 6 s (48 k-points, spin-polarised) and 18 s (640 k-points) on 4 vCPUs (Intel Xeon).", "PBEsol single point (10 atoms, 640 k-points, spin-polarised): 8 s on 16 vCPUs (AMD EPYC).", "PBEsol relaxation, 2 runs (10 atoms): 7 s (300 k-points, 4 steps) and 13 s (240 k-points, spin-polarised, 8 steps) on 16 vCPUs (AMD EPYC).", "Together these used 9.1 vCPU-minutes."]}}